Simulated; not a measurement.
{"formula": "CuPdPtS4", "space_group": "Imma", "property": "relaxed structure and formation energy", "method": {"name": "r²SCAN", "program": "dft", "known_error": "On compounds other than oxides and halides in our tests, it missed measured formation enthalpies by 0.06 eV per atom and volumes by 1.6% on average. Its competing phases and elements may have used any of our builds. Put on one zero, their energies agreed within 0.13 meV per atom in nine of ten, but about one magnetic run in fifty ended in another state."}, "notes": ["A learned potential took the relaxation's first steps, and DFT finished it. No distortion of lower symmetry was looked for, except any that an order of spins or orbitals brings, so the crystal may be unstable against one.", "The values with spin–orbit coupling rest on a further run, with no atom moved and the spins started along c. All the others leave it out.", "The hull is built from a list of measured and predicted phases of these elements, in the same method. Most of those were relaxed by a learned potential and then loosely by DFT, which in a few left the potential's cell as it was.", "In our tests the cohesive energies of 22 transition metals missed by 0.4 eV per atom on average, and a compound carries its elements' errors in proportion.", "The states at the Fermi level are averaged over about 0.1 eV.", "A label such as S1 counts that element's sites, in the structure's order.", "Our list of phases has no other structure of this formula, so none was compared."], "caution": "Some of these results are doubtful; see the notes after them.", "structure": {"cell": {"a": 6.851, "b": 7.045, "c": 10.285}, "sites": [["Cu", "4e", 0, 0.25, 0.6436], ["Pd", "4c", 0.25, 0.25, 0.25], ["Pt", "4a", 0, 0, 0], ["S", "8h", 0, 0.0163, 0.2315], ["S", "8i", 0.237, 0.25, -0.0008]], "relaxed_in": "r²SCAN", "before_relaxation": {"source": "a calculated one from the Alexandria database", "space_group": "Imma", "cell": {"a": 6.99, "b": 7.148, "c": 10.144}, "sites": [["Cu", "4e", 0, 0.25, 0.6365], ["Pd", "4c", 0.25, 0.25, 0.25], ["Pt", "4a", 0, 0, 0], ["S", "8h", 0, 0.0152, 0.2368], ["S", "8i", 0.2328, 0.25, 0.0052]]}}, "values": {"formation_energy_eV_per_atom": -0.378, "energy_above_hull_meV_per_atom": 32, "cohesive_energy_eV_per_atom": 4.02, "band_gap_eV": 0.0, "states_at_fermi_level_per_eV_per_atom": 0.24, "unenhanced_sommerfeld_coefficient_mJ_per_K2_per_mol_of_atoms": 0.56, "density_g_per_cm3": 6.6, "volume_Å3_per_atom": 17.73, "magnetic_order": "antiferromagnetic", "kind_of_order_is_decided_in_this_method": true, "net_moment_μB_per_formula_unit": 0.0, "formation_energy_with_spin_orbit_eV_per_atom": -0.38, "band_gap_with_spin_orbit_eV": 0.0, "states_at_fermi_level_with_spin_orbit_per_eV_per_atom": 0.24, "dimensions_of_bonding": 3, "is_polar": false, "nearest_neighbours_Å": {"Cu–S": 2.27, "Pd–S": 2.38, "Pt–S": 2.38}, "neighbours": {"Cu": "4 S (2 at 2.27 and 2 at 2.33 Å) [CuS₄ tetrahedron, angles 102 to 111°]", "Pd": "6 S (4 at 2.38 and 2 at 2.58 Å) [PdS₆ octahedron, angles 84 to 96°]", "Pt": "6 S (2 at 2.38 and 4 at 2.40 Å) [PtS₆ octahedron, angles 85 to 95°]", "S1": "1 Cu at 2.27 Å, 2 Pd at 2.38 Å and 1 Pt at 2.38 Å", "S2": "1 Cu at 2.33 Å, 2 Pt at 2.40 Å and 1 Pd at 2.58 Å"}, "shortest_distances_of_other_pairs_Å": {"Pd–Pd": 3.43, "Pt–Pt": 3.52, "Pd–Pt": 3.56}, "lowest_mixture_of_other_formulas": [{"formula": "PtS2", "space_group": "P-3m1", "share_of_atoms": 0.429, "formation_energy_eV_per_atom": -0.45, "structure_is_from": "the Materials Project"}, {"formula": "PdS", "space_group": "P4_2/m", "share_of_atoms": 0.286, "formation_energy_eV_per_atom": -0.467, "structure_is_from": "the Materials Project"}, {"formula": "CuS", "space_group": "R-3m", "share_of_atoms": 0.286, "formation_energy_eV_per_atom": -0.293, "structure_is_from": "our own calculations"}], "energy_above_that_mixture_meV_per_atom": 32}, "notes_on_the_results": {"notes": ["Through its 4 S, Cu shares corners with 6 Pd and 6 Pt. Through its 6 S, Pd shares edges with 2 Pd and 4 Pt, and corners with 6 Cu. Through its 6 S, Pt shares edges with 4 Pd and 2 Pt, and corners with 6 Cu.", "The formation energy is relative to fcc Cu, fcc Pd (ferromagnetic in r²SCAN, unlike the real metal; the moments lower that metal by about 10 meV per Pd atom), fcc Pt and orthorhombic S₈.", "The CuS in the mixture lies 8 meV per atom below a measured form, which is in space group P6_3/mmc (COD 9009723).", "Only some starts reach its moments, and DFT often gives such a metal moments that the real one lacks, so this one's may not be real.", "Against the structure on which the magnetic orders were first compared, the lowest one's relaxation strains the crystal by up to 1.4% and shifts atoms by up to 0.04 Å.", "It has no gap, as the valence and conduction bands overlap, by at least 0.48 eV.", "With spin–orbit coupling it has no gap, as the valence and conduction bands overlap by at least 0.47 eV. Without it there is none, as they overlap by at least 0.48 eV. The two overlaps come from different k-points, so a change in them needn't all be the coupling's."]}, "run_times": {"relaxation_and_ground_state": ["The learned potential PET-MAD, first guess at the structure, which DFT may not use (14 atoms): 12 s on 4 vCPUs (AMD EPYC).", "r²SCAN single point, 6 runs (14 atoms): from 12 s (5×5×5 k-mesh, light settings) to 25 s (5×5×5 k-mesh, spin-polarised, light settings) on 4 vCPUs (AMD EPYC), summing to 1.9 min.", "r²SCAN single point, 9 runs: from 9 s (14 atoms, 7×7×7 k-mesh) to 48 s (28 atoms, 200 k-points, spin-polarised) on 16 vCPUs (AMD EPYC), summing to 3.9 min.", "r²SCAN relaxation, 2 runs (7 steps): 18 s (14 atoms, 192 k-points) and 80 s (28 atoms, 90 k-points, spin-polarised) on 16 vCPUs (AMD EPYC).", "r²SCAN single point with band energies, 3 runs (28 atoms, 200 k-points, spin-polarised): from 56 s (bands at 25 k-points) to 99 s (bands at 114 k-points) on 16 vCPUs (AMD EPYC), summing to 3.6 min.", "r²SCAN single point with density of states (28 atoms, 54 k-points, 432-point k-mesh for the density of states, spin-polarised): 63 s on 16 vCPUs (AMD EPYC).", "r²SCAN+SOC single point with density of states (28 atoms, 54 k-points, 432-point k-mesh for the density of states): 2.8 min on 16 vCPUs (AMD EPYC).", "r²SCAN+SOC single point with band energies (28 atoms, 54 k-points, bands at 15 k-points): 86 s on 16 vCPUs (AMD EPYC).", "Together these used 4.0 vCPU-hours."]}}